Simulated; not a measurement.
{"formula": "Lu3Ir3Ga8", "space_group": "Immm", "property": "plasma frequency and Fermi velocity", "method": {"name": "r²SCAN", "program": "The DFT code and BoltzTraP2 26.3.1", "known_error": "In our tests on 28 metals, its plasma frequencies missed the measured ones by 13% in the median and were mostly too high, most of all in the magnets Fe and FeSn, at 1.7 and 2.6 times the measured."}, "notes": ["BoltzTraP2 interpolated the bands from 2576 irreducible k-points. The sums over the Fermi surface are at 300 K, without spin–orbit coupling. The plasma frequency is Drude's, unscreened. All electrons are taken to have one mean free path λ, which isn't calculated. Correlations that make electrons heavier are left out."], "structure": {"cell": {"a": 4.122, "b": 9.687, "c": 12.214}, "sites": [["Lu", "2a", 0, 0, 0], ["Lu", "4i", 0, 0, 0.3328], ["Ir", "2d", 0.5, 0, 0.5], ["Ir", "4h", 0, 0.2236, 0.5], ["Ga", "8l", 0, 0.2848, 0.1241], ["Ga", "8l", 0, 0.3715, 0.3287]], "relaxed_in": "r²SCAN", "starting_structure": "a calculated one from the Materials Project"}, "values": {"plasma_frequency_eV": 3.13, "rms_fermi_velocity_1e5_m_per_s": 3.93, "resistivity_times_mean_free_path_1e-16_ohm_m2": 21.6, "lowest_plasma_frequency_eV": 2.38, "highest_plasma_frequency_eV": 3.54, "resistivity_times_mean_free_path_along_best_axis_1e-16_ohm_m2": 16.5, "resistivity_times_mean_free_path_along_worst_axis_1e-16_ohm_m2": 34.3}, "ground_state": {"method": "r²SCAN", "program": "dft", "energy_above_hull_meV_per_atom": 73, "magnetic_order": "none"}, "notes_on_the_results": {"notes": ["The plasma frequency is 3.54 eV along a, 3.37 along b and 2.38 along c, with a root mean square of 3.13. On their own k-mesh, these sums have 0.42 states per eV and atom at the Fermi level.", "The resistivity times λ is 16.5 × 10⁻¹⁶ Ω m² along a, 20.4 along b and 34.3 along c, with a harmonic mean of 21.6."]}, "run_times": {"this_property": ["r²SCAN single point with band energies, 12 runs (14 atoms, 192 k-points): from 13 s (bands at 60 k-points) to 52 s (bands at 859 k-points) on 16 vCPUs (AMD EPYC), summing to 6.9 min.", "BoltzTraP2, band interpolation and Boltzmann transport, 5 runs (14 atoms, 7 bands): from 3 s (60 irreducible k-points) to 41 s (2,576 irreducible k-points) on 4 vCPUs (AMD EPYC), summing to 57 s.", "Together these used 1.9 vCPU-hours."]}}